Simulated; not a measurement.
{"formula": "Ba2Sn3O8", "space_group": "C2/m", "property": "self-trapping of a carrier as a small polaron", "of": {"carrier": "electron"}, "method": {"name": "r²SCAN supercell at one k-point, searched from several distortions in PBEsol, with the carrier's self-interaction avoided by taking its energy from an orbital of the distorted, neutral cell and its forces from a run with a twentieth of it, and corrected for the cell's size", "program": "VASP 6.6.1, with our DFT code for the permittivities, and pydefect 0.10.1 for the correction", "known_error": "In 34 cases in oxides and halides, of which only three were free holes, it agreed with measurement on whether a carrier traps itself."}, "notes": ["A starting distortion around a single atom was calculated for Sn, and for no other element.", "Only a few of the crystal's bonds and sites were distorted, so a trap elsewhere isn't ruled out.", "The values leave out spin–orbit coupling.", "The remaining notes are on the crystal's structure and ground state.", "The gap in r²SCAN is typically 20 to 30% too narrow, by our tests."], "values": {"trapping_energy_eV": 0.0}, "structure": {"cell": {"a": 12.628, "b": 6.49, "c": 5.475, "beta": 110.01}, "sites": [["Ba", "4i", 0.2822, 0, 0.832], ["Sn", "2a", 0, 0, 0], ["Sn", "4h", 0, 0.2594, 0.5], ["O", "4i", 0.0914, 0, 0.4031], ["O", "4i", 0.3966, 0, 0.5215], ["O", "8j", 0.0929, 0.2169, 0.8853]], "relaxed_in": "r²SCAN", "starting_structure": "a calculated one, made by putting other elements into a structure from the Materials Project or the Crystallography Open Database and relaxing it with the learned potential PET-OMat"}, "ground_state": {"method": "r²SCAN", "program": "our DFT code", "energy_above_hull_meV_per_atom": 46, "magnetic_order": "none"}, "notes_on_the_results": {"notes": ["The supercell has 65 atoms, and its images lie 10.2 Å apart. In that cell, at one mean-value k-point, away from Γ, VASP relaxed three starting distortions with PBEsol, and then with r²SCAN the lowest that stayed localised and the likeliest that didn't. In r²SCAN, at that k-point, the undistorted cell's lowest empty orbital is 47% on O, 45% on Sn and 8% on Ba, counting only what lies within spheres about the atoms, which would miss much of it if it is s-like.", "No self-trapped electron was found. Held on a single Sn (one with 6 O neighbours), it costs 0.36 eV more than a free electron at the conduction-band bottom, and is on the verge of spreading out. So the trapping energy is given as 0. A large polaron, wider than the cell, isn't ruled out."]}, "run_times": {"this_property": ["Our DFT code, r²SCAN single point (13 atoms, 48 k-points): 6 s on 4 vCPUs (AMD EPYC 9R45).", "Our DFT code, r²SCAN DFPT Γ-point phonons, permittivity and Born charges with their ground state (13 atoms, 48 k-points, further k-points of its own for the field's response): 29 s on 16 vCPUs (AMD EPYC).", "pydefect, finite-size charge corrections, 4 runs: 3 to 5 s each on 4 vCPUs (AMD EPYC), summing to 14 s."]}}